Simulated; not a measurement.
{"formula": "EuFeP2O7", "space_group": "P-1", "property": "electric field gradients and quadrupole couplings", "method": {"name": "r²SCAN+U (U = 2.5 eV on Fe)", "program": "dft", "known_error": "In our tests on 74 crystals, none a known magnet or with a U, 83 quadrupole couplings lay typically 10% from the measured ones, but small ones can be far off, and in four salts with nearly degenerate d orbitals Fe's Mössbauer splittings were mostly 1.6 to 3 times too large."}, "notes": ["The gradients are for atoms at rest. Vzz is the tensor's principal value of largest size. A coupling is the size of eQVzz/h, for the isotope's tabulated quadrupole moment Q (Stone, IAEA, INDC(NDS)-0833, 2021). A site's number counts its element's sites in the structure's order.", "Spin–orbit coupling is left out, which can move the gradients at and beside Eu. In our tests it moved some heavy elements' by next to nothing, and Bi's in Bi₂Se₃ by over half.", "We haven't compared a gradient at Eu with measurement, so the known error doesn't cover it.", "The gradients are those of the magnetic state, whose order, uneven filling of the orbitals or slight distortion can give a site a gradient or an asymmetry that the structure's symmetry forbids. Where it makes a site's atoms differ, the largest is given. An NQR line leaves out the hyperfine field of that order, which would split it.", "The remaining notes are on the crystal's structure and ground state.", "r²SCAN can make the volume of a compound of divalent Eu 5% too small.", "r²SCAN puts europium's filled 4f states too high, so the real gap may be much wider than r²SCAN's.", "r²SCAN+U can choose the wrong magnetic order, or give one to a crystal that really has none."], "caution": "Some of these results are doubtful; see the notes after them.", "values": {"sites": {"Eu": {"Vzz_1e21_V_per_m2": 10.0, "asymmetry": 0.83, "isotope": "151Eu", "quadrupole_coupling_size_MHz": 219, "highest_NQR_line_MHz": 59.6}, "Fe": {"Vzz_1e21_V_per_m2": 14.2, "asymmetry": 0.29}, "P1": {"Vzz_1e21_V_per_m2": 4.61, "asymmetry": 0.51}, "P2": {"Vzz_1e21_V_per_m2": 6.72, "asymmetry": 0.42}, "O1": {"Vzz_1e21_V_per_m2": 8.16, "asymmetry": 0.31, "Vzz_axis": "towards a neighbouring P", "isotope": "17O", "quadrupole_coupling_size_MHz": 5.05, "highest_NQR_line_MHz": 1.49}, "O2": {"Vzz_1e21_V_per_m2": 8.25, "asymmetry": 0.41, "Vzz_axis": "towards a neighbouring P", "isotope": "17O", "quadrupole_coupling_size_MHz": 5.11, "highest_NQR_line_MHz": 1.49}, "O3": {"Vzz_1e21_V_per_m2": 12.8, "asymmetry": 0.45, "Vzz_axis": "at 23° to its shortest bond (to P)", "isotope": "17O", "quadrupole_coupling_size_MHz": 7.94, "highest_NQR_line_MHz": 2.3}, "O4": {"Vzz_1e21_V_per_m2": 8.81, "asymmetry": 0.33, "Vzz_axis": "towards a neighbouring P", "isotope": "17O", "quadrupole_coupling_size_MHz": 5.45, "highest_NQR_line_MHz": 1.6}, "O5": {"Vzz_1e21_V_per_m2": 8.18, "asymmetry": 0.4, "Vzz_axis": "towards a neighbouring P", "isotope": "17O", "quadrupole_coupling_size_MHz": 5.07, "highest_NQR_line_MHz": 1.47}, "O6": {"Vzz_1e21_V_per_m2": 8.84, "asymmetry": 0.37, "Vzz_axis": "towards a neighbouring P", "isotope": "17O", "quadrupole_coupling_size_MHz": 5.47, "highest_NQR_line_MHz": 1.6}, "O7": {"Vzz_1e21_V_per_m2": 9.05, "asymmetry": 0.55, "Vzz_axis": "towards a neighbouring P", "isotope": "17O", "quadrupole_coupling_size_MHz": 5.6, "highest_NQR_line_MHz": 1.6}}}, "structure": {"cell": {"a": 6.735, "b": 6.719, "c": 6.541, "alpha": 66.01, "beta": 89.4, "gamma": 83.34}, "sites": [["Eu", "2i", 0.1364, 0.2341, 0.2825], ["Fe", "2i", 0.3438, 0.4036, 0.72], ["P", "2i", 0.1337, 0.7286, 0.244], ["P", "2i", 0.3631, 0.8613, 0.8365], ["O", "2i", 0.0275, 0.3744, 0.8297], ["O", "2i", 0.0536, 0.8635, 0.3677], ["O", "2i", 0.2258, 0.8983, 0.0274], ["O", "2i", 0.2609, 0.7076, 0.7679], ["O", "2i", 0.3052, 0.5462, 0.3726], ["O", "2i", 0.3725, 0.0908, 0.6597], ["O", "2i", 0.4331, 0.2478, 0.0457]], "relaxed_in": "r²SCAN+U (U = 2.5 eV on Fe)", "starting_structure": "a guess, made by putting other elements into another crystal's structure, and relaxing or resizing it with learned potentials"}, "ground_state": {"method": "r²SCAN+U", "program": "dft", "energy_above_hull_meV_per_atom": 15, "magnetic_order": "ferrimagnetic", "kind_of_order_is_decided_in_this_method": false}, "notes_on_the_results": {"notes": ["By Löwdin's projections, O3's p orbital along the axis of Vzz holds 1.48 electrons, and the two across it 1.80 each on average; O6's p orbital along the axis of Vzz holds 1.56 electrons, and the two across it 1.78 each on average; O7's p orbital along the axis of Vzz holds 1.57 electrons, and the two across it 1.79 each on average. These counts move charge from anions to cations, so they compare only between sites with like neighbours, and to about 0.03 electron. In our tests such counts followed large changes of a gradient, but not always those of about 10%.", "Where the asymmetry is near 1, Vzz's sign and axis say little.", "The remaining notes are on the crystal's structure and ground state.", "The lowest calculated mixture of competing phases rests on the fitted energy of Fe, with which that metal's compounds are usually off by 0.1 eV for each of its atoms, and seldom by over 0.3. Alloys and other metal-rich compounds of Fe are left out in r²SCAN+U, and one of them might lower the mixture.", "Going by its formulas, the lowest mixture of competing phases holds more trivalent Eu than the crystal does. r²SCAN binds that ion too weakly, and so puts the crystal too low against that mixture.", "The magnetic order is undecided, since the lowest states are too close to rank with confidence.", "The electrons with a U may settle in several states, and this is the lowest that a search found in this cell."]}, "run_times": {"this_property": ["r²SCAN+U single point with electric field gradients (22 atoms, 168 k-points, spin-polarised): 1.8 min on 16 vCPUs (Intel Xeon).", "r²SCAN+U single point (22 atoms, 168 k-points, spin-polarised): 2.6 min on 16 vCPUs (Intel Xeon).", "Together these used 70 vCPU-minutes."]}}